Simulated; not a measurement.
{"formula": "Pd4Cu3Ga", "space_group": "I4/mmm", "property": "optical response and colour of a metal", "method": {"name": "r²SCAN", "program": "dft", "known_error": "In our tests on 21 metals, its reflectance near 633 nm missed the measured one by 4 percentage points in the median, but by 19 to 28 in copper, TiN and AuAl₂, and in an earlier test by 38 in VN."}, "notes": ["The spectrum is that of independent particles, without local fields or spin–orbit coupling. The free electrons' damping isn't calculated, but taken as 0.1 eV. The transitions between bands are smeared by 0.1 eV, and their lifetimes, which would smooth peaks and dips, are left out.", "A reflectance is a flat surface's at normal incidence, and the colour is that of its mirror reflection in daylight. They and ε are means over polarisations. The film is free-standing and has that mean ε, and the sunlight is AM1.5G. The sphere is far smaller than the wavelength, and a value for a range is a mean over photon energy.", "r²SCAN puts the filled d bands of Cu too high, so any transitions from them begin too low, in a true metal by some tenths of an eV.", "The lowest plasmon is taken as the first energy at which ε₁ rises through zero with an ε₂ under 2, or under 5 if that zero is sharp."], "values": {"unscreened_plasma_energy_of_free_electrons_eV": 5.35, "polarisation_of_plasmon_and_onset": "none, as they are those of the mean ε", "lowest_plasmon_eV": null, "interband_onset_eV": null, "reflectance_percent": {"450 nm": 52, "550 nm": 60, "633 nm": 64, "650 nm": 64}, "permittivity_at_633_nm": {"ε1": -9.3, "ε2": 18}, "interband_ε2": {"0.5 eV": 38, "0.75 eV": 39, "1 eV": 37, "1.25 eV": 30, "1.5 eV": 26, "2 eV": 17, "3 eV": 10, "5 eV": 5.4}, "plasmonic_quality_−ε1/ε2_at_633_nm": 0.51, "colour_CIELAB": {"L*": 82, "a*": 1, "b*": 7, "C*": 7}, "sunlight_absorbed_by_an_opaque_piece_percent": 36, "daylight_through_a_10_nm_film_percent": 28, "width_of_hyperbolic_range_eV": 0.0, "absorption_of_a_small_sphere_in_water_um2_per_um3": {"400 to 700 nm": 20, "700 to 1350 nm": 4.7}, "mean_interband_ε2_from_800_to_2500_nm": 34}, "structure": {"cell": {"a": 4.244, "c": 11.902}, "sites": [["Pd", "8g", 0, 0.5, 0.1242], ["Cu", "2a", 0, 0, 0], ["Cu", "4e", 0, 0, 0.2481], ["Ga", "2b", 0, 0, 0.5]], "relaxed_in": "r²SCAN", "starting_structure": "a calculated one from the Alexandria database"}, "ground_state": {"method": "r²SCAN", "program": "dft", "energy_above_hull_meV_per_atom": 0, "magnetic_order": "none"}, "notes_on_the_results": {"notes": ["The free electrons' plasma energy is 5.35 eV (5.4 across c and 5.3 along c). The mean ε₁ first rises through zero at 4.72 eV, but with an ε₂ of 5.3 that is too damped to count as a plasmon. The mean ε has no plasmon up to 24 eV.", "The mean ε₂ of the transitions between bands is already over 1 at 0.3 eV, the lowest energy that is looked at, so no onset is given.", "The absorption of a small sphere of it in water has no strong, clear peak between 0.5 and 5 eV, but rises to 70 μm² per μm³ by 5 eV. The sphere's plasmon needs ε₁ near −3.5 and a small ε₂.", "From 5.77 eV to 6.33 eV, ε₁ is negative for one polarisation and positive for another, and that is the widest of several such stretches. But to count as hyperbolic it has to be larger in size than ε₂ in both, and no such range is 0.05 eV wide. Within that stretch it comes nearest at 6.20 eV, where ε is −0.15 + 4.5i across c and 0.25 + 4.7i along c."]}, "run_times": {"this_property": ["r²SCAN single point with independent-particle optics (8 atoms, 576 k-points, 129 bands, k·p interpolation between the k-points): 1.8 min on 4 vCPUs (AMD EPYC)."]}}